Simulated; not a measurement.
{"material": "amorphous TeO₂", "defect": "Hf in place of Te", "method": "These results are calculated by density functional theory, in the hybrid HSE06 unless a key names another functional. The film is modelled by 6 periodic cells, with no surface, which were chosen from 8 for a low energy and a wide gap. First the learned potential PET-MAD-S 1.6 quenched them from the melt at about 50 K/ps, with springs to keep hot anions from pairing. r²SCAN then aged each by keeping whichever of over 100 local disturbances lowered it, and r²SCAN+rVV10 relaxed it to zero stress. Plain r²SCAN then relaxed its atoms once more. Each site is a random Te atom of a cell. The film only relaxes about the defect, and isn't melted or annealed with it, so an impurity that was there during growth may be bonded otherwise. Our plane-wave PAW DFT code relaxed each charge at fixed volume and spin, first in r²SCAN (500 eV) from distorted starts and from the neighbouring charges' structures, and then in HSE06 (450 eV) from the best of those, at Γ. Spin–orbit coupling and zero-point motion are left out. Charged cells have Kumagai and Oba's correction, and vertical levels that of Gake et al., both in our own code, with the film's dielectric constants from perturbation theory in r²SCAN, at Γ in one to three of its cells.", "known_error": "In our tests, mostly on vacancies, H and main-group guests in oxides and nitrides, a site's thermodynamic level in HSE06 moved by 0.05 eV in VASP at the same structures (root mean square), by 0.2 in a cell four times as large, and by 0.2 with 60% more starts, which moved a mean of six sites by 0.1. Most hardly moved, and a few by 1 eV or more. Those starts moved HSE06's vertical levels by 0.4 eV, and formation energies in both HSE06 and r²SCAN by 0.2, apart from two sites in Si₃N₄. Where we compared them, HSE06's gaps of such cells lay from about 1.5 eV under measured ones (SiO₂ and AlN) to about 1 over (Nb₂O₅), so whether a level near an edge is in a real film's gap isn't settled.", "check_against_measurements": "In HSE06, eleven vertical levels in amorphous oxides were 0.9 eV from measured absorption, photoemission and detrapping energies (root mean square), which misses our bar of 0.6, though an absorption also has the attraction that these leave out. The error in a change was 1.2 eV, against 2.1 for predicting none. HSE06's thermodynamic levels in two silicate glasses failed against redox potentials in melts: under 80% of pairs were in order, and changes were worse than predicting none. A melt compensates each charge and these cells don't, and the errors follow the defect's charge, by about 1 eV for each unit.", "definitions": "A level is the Fermi level at which two relaxed charges are equal in energy, whatever barrier lies between them. A vertical level keeps the atoms of its first charge, and has no attraction between electron and hole. Each method's edges are its own highest filled and lowest empty levels of the same cell with nothing added. They can be tail states, and they and the film's own traps can lie on the miscoordinated atoms that a fast quench leaves. U is the level at which a charge gains an electron less that at which it loses one. It is given only at sites where every carrier is on or beside the defect, and the spin on the Hf changes in both steps with no bond between anions made or broken, so its mean needn't be the difference of the mean levels. A carrier counts as spread if under about half of it lies in a sphere of 15 atoms' volume. So small a cell can't hold a shallow, hydrogen-like state. A state with no unpaired electron is spin-restricted. Each method has its own state of each charge, which is the lowest that it found, except that one with a spread carrier has to be 0.7 eV lower to count, and one with a carrier trapped elsewhere 0.5 eV. Charges that weren't tried can be lower, as the film itself can trap further carriers. A bond is any contact within 0.45 Å of the covalent radii's sum that no third atom bridges at over 80°. Formation energies have the Fermi level at the method's own valence edge, and exchange atoms with hcp Hf and trigonal Te. They leave out what the glass itself gained, where undoing the defect shows a gain. If the Hf held all the change, its formal valence would be the charge plus 4. An atom's spin or share is that in its Voronoi cell.", "charges_tried": ["+1", "0", "−1"], "site": "3 of 6", "place_angstrom": [2.26, 3.03, 0.23], "bonds_of_the_Te_that_was_there_in_r2scan": "O at 1.88, O at 1.93, O at 2.04, O at 2.15 Å", "the_host_cells_atoms_by_number_of_bonds_in_r2scan": {"O": {"1": 4, "2": 59, "3": 5}, "Te": {"3": 6, "4": 21, "5": 7}}, "structure_before_relaxing_made_from_the_r2scan_host": {"lattice_angstrom": [[11.689, 0.413, 0.108], [0.408, 12.159, -0.186], [0.103, -0.189, 11.283]], "positions_angstrom": {"O1": [3.26, 4.94, 6.33], "O2": [4.18, 8.96, 10.59], "O3": [10.74, 4.18, 10.02], "O4": [5.55, 7.62, 1.23], "O5": [5.64, 3.93, 7.05], "O6": [0.35, 11.66, 9.03], "O7": [6.47, 4.13, 11.32], "O8": [8.82, 3.0, 3.57], "O9": [9.01, 12.42, 3.95], "O10": [1.46, 7.11, 0.15], "O11": [7.77, 5.45, 6.95], "O12": [10.88, 8.06, 4.29], "O13": [7.81, 9.71, 9.44], "O14": [1.95, 4.43, 10.61], "O15": [10.85, 7.01, 6.99], "O16": [8.89, 3.19, 0.95], "O17": [8.99, 0.51, 8.38], "O18": [0.44, 1.87, 5.2], "O19": [8.43, 5.95, 0.67], "O20": [6.99, 1.53, 10.5], "O21": [9.34, 10.75, 6.12], "O22": [8.94, 6.04, 4.64], "O23": [3.32, 7.07, 8.17], "O24": [5.22, 1.36, 7.02], "O25": [9.99, 0.0, 0.33], "O26": [1.69, 9.09, 3.88], "O27": [10.62, 7.76, 0.66], "O28": [4.15, 11.23, 5.41], "O29": [8.18, 9.56, 4.22], "O30": [6.61, 2.47, 1.99], "O31": [1.73, 1.72, 9.94], "O32": [3.09, 8.32, 1.69], "O33": [6.19, 5.41, 9.15], "O34": [1.6, 1.04, 2.68], "O35": [4.72, 3.92, 3.41], "O36": [8.31, 3.49, 9.14], "O37": [-0.43, -0.4, 6.59], "O38": [5.25, 12.32, 0.53], "O39": [4.53, 6.67, 3.9], "O40": [9.64, 10.31, 2.04], "O41": [8.12, 8.68, 0.53], "O42": [9.12, 7.38, 9.28], "O43": [6.41, 10.2, 6.38], "O44": [9.87, 3.98, 5.93], "O45": [3.16, 2.78, 8.02], "O46": [11.67, 6.57, 9.51], "O47": [6.04, 2.11, 4.54], "O48": [1.32, 6.47, 2.78], "O49": [2.12, 3.72, 2.27], "O50": [3.59, 11.19, 2.5], "O51": [4.33, 10.13, 8.07], "O52": [3.75, 5.55, 1.47], "O53": [4.48, 1.19, 9.74], "O54": [6.17, 12.07, 3.06], "O55": [6.7, 7.77, 7.94], "O56": [3.46, 1.34, 4.48], "O57": [1.02, 9.96, -0.29], "O58": [2.28, 9.59, 6.5], "O59": [5.37, 9.34, 3.53], "O60": [10.89, 2.61, 7.91], "O61": [13.44, 7.4, 5.84], "O62": [10.43, 5.86, 2.52], "O63": [10.73, 1.4, 2.59], "O64": [6.58, 7.69, 5.28], "O65": [7.82, 2.35, 6.4], "O66": [0.48, 2.58, 0.81], "O67": [7.73, 11.53, 0.38], "O68": [3.0, 11.38, 9.91], "Te69": [7.51, 4.32, 1.57], "Te70": [2.09, 5.96, 7.38], "Te71": [4.98, 1.97, 2.93], "Te72": [4.38, 9.57, 6.23], "Te73": [6.7, 0.92, 5.91], "Te74": [9.26, 10.42, 0.15], "Te75": [0.16, 5.71, -0.1], "Te76": [0.6, 11.78, -0.38], "Te77": [10.84, 6.19, 4.36], "Te78": [8.11, 4.29, 5.34], "Te79": [9.74, 10.68, 4.1], "Te80": [10.57, 11.31, 7.82], "Te81": [9.13, 7.36, 1.74], "Te82": [5.95, 5.99, 7.35], "Te83": [7.79, 8.96, 6.11], "Te84": [2.77, 12.04, 4.05], "Te85": [2.89, 9.55, 9.37], "Te86": [10.13, 6.02, 8.36], "Te87": [6.46, 3.32, 9.58], "Te88": [9.98, 2.54, 9.64], "Te89": [4.12, 3.04, 6.4], "Te90": [8.81, 1.54, 2.38], "Te91": [10.5, 1.92, 6.14], "Te92": [3.95, 7.2, 0.35], "Te93": [7.35, 7.98, 9.83], "Te94": [6.05, 7.59, 3.32], "Te95": [1.2, 8.15, 1.98], "Te96": [6.43, 12.06, 10.26], "Te97": [5.39, 10.77, 1.97], "Te98": [0.35, 2.43, 2.8], "Te99": [0.9, 8.7, 5.53], "Te100": [2.93, 0.85, 8.75], "Te101": [3.2, 5.15, 3.25], "Hf102": [2.26, 3.03, 0.23]}}, "gap_in_hse06_ev": 3.94, "gap_in_r2scan_ev": 3.1, "levels": [{"charges": "+1/0", "above_valence_edge_in_hse06_ev": 0.68, "below_conduction_edge_in_hse06_ev": 3.26, "above_valence_edge_in_r2scan_ev": 0.3, "notes_on_hse06": ["Here a carrier lies mainly on the film's atoms beyond the defect's first neighbours at charge +1, in a trap that the film has anyway or that the defect made."]}, {"charges": "0/−1", "above_valence_edge_in_hse06_ev": 2.47, "below_conduction_edge_in_hse06_ev": 1.47, "above_valence_edge_in_r2scan_ev": 1.95, "notes_on_hse06": ["Here a carrier lies mainly on the film's atoms beyond the defect's first neighbours at charge −1, in a trap that the film has anyway or that the defect made."]}], "states_in_hse06": [{"charge": "+1", "unpaired_electrons": 1, "carriers": "some trapped elsewhere in the film", "lowest_of_the_charges_tried_at_fermi_levels": "below 0.68 eV", "formation_energy_in_r2scan_ev": -7.43, "correction_included_in_hse06_ev": 0.11, "bonds_of_the_added_Hf": "O at 2.01, O at 2.05, O at 2.06, O at 2.10, O at 2.12, O at 2.24 Å", "atoms_with_most_spin": [{"atom": "Te87", "spin": 0.25, "from_the_added_atom_angstrom": 4.0, "bonds": "O at 1.93, O at 1.96, O at 1.99, O at 2.05, O at 2.08, O at 2.42 Å"}, {"atom": "O20", "spin": 0.17, "from_the_added_atom_angstrom": 4.7, "bonds": "Te at 1.99, Te at 2.00 Å"}, {"atom": "O33", "spin": 0.14, "from_the_added_atom_angstrom": 4.4, "bonds": "Te at 1.92, Te at 2.05 Å"}, {"atom": "O36", "spin": 0.13, "from_the_added_atom_angstrom": 6.0, "bonds": "Te at 1.90, Te at 2.08 Å"}], "unpaired_electrons_tried_in_either_method": [1], "starts": {"HSE06": 3, "r²SCAN": 21}, "largest_force_ev_per_angstrom": 0.021, "relaxed_positions_of_atoms_that_moved_over_0.15_angstrom": {"O1": [2.78, 4.41, 6.53], "O3": [10.9, 4.36, 9.96], "O4": [5.48, 7.59, 1.08], "O5": [5.15, 3.67, 7.62], "O6": [-0.36, 11.48, 9.56], "O7": [6.48, 4.25, 11.47], "O8": [9.2, 2.99, 3.8], "O11": [7.61, 5.29, 7.06], "O13": [7.46, 9.78, 9.34], "O14": [1.87, 4.7, 10.29], "O16": [8.96, 3.44, 1.07], "O17": [8.49, 0.02, 8.58], "O18": [0.51, 1.78, 5.54], "O19": [8.47, 6.11, 0.56], "O20": [6.98, 1.69, 10.4], "O21": [9.34, 10.53, 6.17], "O22": [8.93, 6.01, 4.8], "O23": [3.62, 6.71, 8.05], "O24": [5.26, 1.12, 7.15], "O25": [10.73, -0.81, 1.24], "O26": [1.76, 8.96, 3.89], "O27": [10.52, 8.19, 0.93], "O28": [4.23, 11.29, 5.26], "O30": [6.91, 2.72, 2.28], "O31": [2.62, 1.48, 10.94], "O33": [6.01, 5.41, 9.24], "O34": [1.52, 0.87, 2.47], "O35": [4.93, 4.05, 3.47], "O36": [8.36, 3.78, 9.38], "O37": [-0.68, -0.47, 6.94], "O38": [5.65, 11.94, 0.02], "O39": [4.39, 6.68, 3.71], "O40": [9.08, 10.28, 2.08], "O41": [8.11, 8.76, 0.3], "O42": [8.99, 7.67, 9.01], "O44": [9.87, 3.98, 6.19], "O45": [2.89, 1.9, 8.22], "O46": [11.47, 6.83, 9.49], "O47": [5.97, 2.1, 4.69], "O48": [1.21, 6.38, 2.7], "O49": [2.68, 3.32, 2.29], "O50": [3.9, 11.36, 2.15], "O51": [4.44, 10.13, 7.95], "O52": [3.58, 5.4, 1.32], "O53": [4.52, 3.04, 10.33], "O54": [6.4, 12.28, 2.75], "O55": [6.45, 7.65, 7.9], "O56": [3.54, 1.37, 4.2], "O57": [1.52, 10.04, -0.51], "O60": [10.76, 2.46, 8.16], "O61": [13.57, 7.33, 5.92], "O62": [10.17, 6.01, 2.52], "O63": [10.83, 1.83, 2.01], "O64": [6.48, 7.61, 5.18], "O65": [7.74, 2.32, 6.57], "O66": [0.73, 3.2, 0.78], "O67": [8.38, 11.79, -0.05], "O68": [2.82, 11.53, 9.35], "Te69": [7.58, 4.6, 1.6], "Te71": [5.15, 2.09, 2.94], "Te72": [4.45, 9.64, 6.1], "Te74": [9.66, 10.24, 0.28], "Te75": [0.18, 5.68, -0.29], "Te76": [0.7, 11.72, -0.27], "Te78": [8.17, 4.26, 5.48], "Te80": [10.31, 11.05, 7.9], "Te81": [9.01, 7.49, 1.78], "Te82": [5.78, 5.94, 7.4], "Te83": [7.73, 8.82, 6.03], "Te84": [2.96, 12.01, 3.72], "Te85": [2.94, 9.58, 9.17], "Te86": [10.04, 6.19, 8.31], "Te87": [6.33, 3.45, 9.72], "Te88": [9.92, 2.8, 9.83], "Te89": [3.91, 2.6, 6.73], "Te90": [8.94, 1.83, 2.39], "Te91": [10.54, 1.92, 6.31], "Te92": [3.87, 7.33, 0.2], "Te96": [7.26, 11.89, 9.82], "Te97": [5.71, 10.92, 1.69], "Te98": [0.62, 2.52, 2.53], "Te100": [3.7, 0.83, 9.62], "Te101": [3.32, 5.07, 3.21], "Hf102": [2.71, 3.63, 0.25]}}, {"charge": "0", "unpaired_electrons": 0, "lowest_of_the_charges_tried_at_fermi_levels": "above 0.68 eV and below 2.47 eV", "formation_energy_in_r2scan_ev": -7.12, "bonds_of_the_added_Hf": "O at 2.01, O at 2.06, O at 2.07, O at 2.12, O at 2.12, O at 2.24 Å", "unpaired_electrons_tried_in_either_method": [0], "starts": {"HSE06": 1, "r²SCAN": 16}, "largest_force_ev_per_angstrom": 0.018, "relaxed_positions_of_atoms_that_moved_over_0.15_angstrom": {"O1": [2.32, 4.38, 6.68], "O2": [4.26, 8.96, 10.43], "O3": [11.04, 4.28, 9.94], "O4": [5.54, 7.56, 1.05], "O5": [4.84, 3.84, 7.45], "O6": [-0.31, 11.41, 9.59], "O8": [9.18, 2.9, 3.83], "O11": [7.58, 5.2, 7.12], "O13": [7.6, 9.73, 9.25], "O14": [1.89, 4.67, 10.32], "O15": [10.94, 6.81, 6.94], "O16": [8.98, 3.41, 1.11], "O17": [8.53, 0.02, 8.67], "O18": [0.42, 1.69, 5.51], "O19": [8.54, 6.05, 0.54], "O21": [9.3, 10.5, 6.23], "O22": [8.94, 6.01, 4.92], "O23": [3.67, 6.67, 7.97], "O24": [5.08, 1.25, 7.12], "O25": [10.76, -0.89, 1.28], "O27": [10.55, 8.15, 1.0], "O28": [4.27, 11.29, 5.26], "O30": [6.89, 2.71, 2.24], "O31": [2.61, 1.43, 11.05], "O33": [5.93, 5.43, 9.2], "O34": [1.52, 0.86, 2.51], "O35": [4.93, 4.08, 3.42], "O36": [8.5, 3.69, 9.46], "O37": [-0.7, -0.54, 6.96], "O38": [5.62, 11.99, 0.07], "O39": [4.39, 6.7, 3.71], "O40": [9.11, 10.2, 2.11], "O41": [8.19, 8.7, 0.29], "O42": [8.97, 7.55, 8.88], "O44": [9.83, 3.9, 6.23], "O45": [2.79, 1.96, 8.36], "O46": [11.39, 6.76, 9.56], "O47": [5.95, 2.18, 4.65], "O48": [1.27, 6.37, 2.67], "O49": [2.64, 3.33, 2.32], "O50": [3.89, 11.35, 2.17], "O51": [4.46, 10.15, 7.95], "O52": [3.6, 5.38, 1.3], "O53": [4.52, 2.89, 10.39], "O54": [6.38, 12.31, 2.78], "O55": [6.41, 7.68, 7.89], "O56": [3.55, 1.38, 4.21], "O57": [1.57, 9.98, -0.46], "O60": [10.79, 2.38, 8.18], "O61": [13.56, 7.37, 5.92], "O62": [10.16, 5.99, 2.59], "O63": [10.82, 1.77, 2.03], "O65": [7.63, 2.34, 6.63], "O66": [0.71, 3.17, 0.79], "O67": [8.37, 11.66, 0.02], "O68": [2.87, 11.52, 9.43], "Te69": [7.56, 4.55, 1.54], "Te70": [1.99, 6.01, 7.51], "Te71": [5.12, 2.12, 2.92], "Te72": [4.46, 9.64, 6.1], "Te73": [6.57, 0.96, 5.98], "Te74": [9.68, 10.14, 0.29], "Te75": [0.18, 5.59, -0.26], "Te76": [0.73, 11.65, -0.23], "Te78": [8.13, 4.24, 5.54], "Te80": [10.28, 10.98, 7.93], "Te81": [9.0, 7.44, 1.77], "Te82": [5.68, 5.91, 7.4], "Te84": [2.97, 12.0, 3.75], "Te85": [2.98, 9.62, 9.19], "Te88": [10.04, 2.72, 9.89], "Te89": [3.6, 2.68, 6.77], "Te90": [8.93, 1.78, 2.41], "Te91": [10.48, 1.86, 6.33], "Te92": [3.94, 7.32, 0.16], "Te95": [1.19, 8.03, 1.87], "Te96": [7.33, 11.92, 9.86], "Te97": [5.71, 10.96, 1.69], "Te98": [0.59, 2.5, 2.55], "Te100": [3.75, 0.92, 9.7], "Hf102": [2.73, 3.6, 0.28]}}, {"charge": "−1", "unpaired_electrons": 1, "carriers": "some trapped elsewhere in the film", "lowest_of_the_charges_tried_at_fermi_levels": "above 2.47 eV", "formation_energy_in_r2scan_ev": -5.17, "correction_included_in_hse06_ev": 0.0, "bonds_of_the_added_Hf": "O at 1.98, O at 1.98, O at 2.03, O at 2.09, O at 2.17, O at 2.46 Å", "atoms_with_most_spin": [{"atom": "Te100", "spin": 0.66, "from_the_added_atom_angstrom": 3.5, "bonds": "O at 1.86, O at 2.05, O at 2.14 Å"}], "other_minima": [{"uncorrected_energy_over_this_in_hse06_ev": 0.71, "unpaired_electrons": 1}], "unpaired_electrons_tried_in_either_method": [1], "starts": {"HSE06": 2, "r²SCAN": 15}, "largest_force_ev_per_angstrom": 0.02, "relaxed_positions_of_atoms_that_moved_over_0.15_angstrom": {"O1": [3.09, 4.83, 6.32], "O3": [10.97, 4.4, 9.89], "O4": [5.53, 7.5, 1.13], "O7": [6.8, 4.38, 11.34], "O8": [9.02, 3.18, 3.83], "O9": [9.04, 12.45, 4.12], "O11": [7.64, 5.51, 7.14], "O13": [7.33, 9.88, 9.53], "O14": [1.91, 4.69, 10.29], "O16": [9.14, 3.42, 1.14], "O17": [8.91, 0.21, 8.81], "O18": [0.61, 1.92, 5.46], "O19": [8.61, 6.17, 0.6], "O20": [6.96, 1.66, 10.76], "O21": [9.28, 10.68, 6.27], "O22": [8.9, 6.03, 4.82], "O23": [3.18, 7.02, 8.11], "O25": [10.37, -0.11, 0.67], "O27": [10.71, 8.01, 0.84], "O30": [6.9, 2.74, 2.14], "O31": [2.33, 1.64, 10.27], "O33": [5.78, 5.49, 9.24], "O34": [1.65, 0.93, 2.45], "O35": [4.93, 4.0, 3.42], "O36": [8.51, 3.47, 9.29], "O37": [-0.61, -0.41, 6.68], "O38": [5.52, 11.99, 0.04], "O39": [4.48, 6.64, 3.69], "O41": [8.2, 8.83, 0.43], "O42": [9.05, 7.84, 9.1], "O44": [9.83, 4.06, 6.3], "O46": [11.51, 6.84, 9.51], "O48": [1.26, 6.38, 2.66], "O49": [2.71, 3.33, 2.19], "O50": [3.8, 11.22, 2.22], "O52": [3.62, 5.41, 1.29], "O53": [4.63, 3.07, 10.76], "O54": [6.35, 12.12, 2.74], "O55": [6.57, 7.8, 8.01], "O56": [3.63, 1.31, 4.21], "O57": [1.26, 9.99, -0.24], "O59": [5.38, 9.33, 3.35], "O60": [11.02, 2.47, 8.09], "O62": [10.22, 5.97, 2.59], "O63": [10.87, 1.75, 2.58], "O65": [7.84, 2.23, 6.53], "O66": [0.67, 2.97, 0.78], "O67": [8.16, 11.7, 0.21], "Te69": [7.76, 4.63, 1.59], "Te71": [5.22, 2.08, 2.84], "Te74": [9.64, 10.45, 0.26], "Te75": [0.21, 5.66, -0.3], "Te76": [0.86, 11.81, -0.37], "Te78": [8.13, 4.31, 5.59], "Te79": [9.71, 10.74, 4.34], "Te80": [10.58, 11.22, 7.96], "Te81": [9.17, 7.6, 1.77], "Te82": [5.79, 6.01, 7.47], "Te83": [7.66, 8.88, 6.07], "Te84": [2.93, 12.03, 3.76], "Te86": [9.98, 6.26, 8.42], "Te87": [6.32, 3.28, 9.86], "Te88": [10.12, 2.74, 9.77], "Te90": [8.98, 1.87, 2.51], "Te91": [10.65, 2.01, 6.25], "Te95": [1.19, 8.05, 1.86], "Te96": [7.05, 11.97, 10.08], "Te97": [5.59, 10.78, 1.73], "Te98": [0.71, 2.55, 2.61], "Te100": [3.24, 0.83, 8.87], "Te101": [3.33, 5.05, 3.15], "Hf102": [2.67, 3.47, 0.1]}}]}